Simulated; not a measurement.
{"formula": "CsBe2PuF8", "space_group": "C2", "property": "relaxed structure and formation energy", "method": {"name": "r²SCAN+U (U = 1 eV on Pu)", "program": "dft", "known_error": "On 18 oxides and halides of Np and Pu in our tests, each left out of the fit of its elements' energies, it missed measured formation enthalpies by 0.04 eV per atom on average, but, partly against estimated enthalpies, it put some halides 0.05 to 0.27 too low."}, "notes": ["A learned potential took the relaxation's first steps, and DFT finished it. No distortion of lower symmetry was looked for, except any that an order of spins or orbitals brings, so the crystal may be unstable against one.", "The values with spin–orbit coupling rest on a further run, with no atom moved and the spins started along c. All the others leave it out.", "The hull is built from a list of measured and predicted phases of these elements, in the same method. Most of those were relaxed by a learned potential and then loosely by DFT, which in a few left the potential's cell as it was.", "The energies of the metals with a U, and of O₂, F₂ and Cl₂, each have a shift that is fitted to measured formation enthalpies.", "The density takes Pu's mass number as 244.", "A label such as F1 counts that element's sites, in the structure's order.", "The formation energy is relative to bcc Cs, hcp Be, Pu's fitted energy and F₂'s fitted energy.", "Our list of phases has no other structure of this formula, so none was compared.", "The moments on plutonium are the spins alone, without the orbital moment, which opposes the spin and is usually as large or larger. The real moments on plutonium, and their order, may be quite different, or they may vanish. With five 5f electrons plutonium's real moment is about 1 μB at most, and with six it is zero, so a larger spin here doesn't mean a larger real moment.", "Plutonium has no stable isotope, so this crystal is radioactive.", "The formation energy isn't corrected for spin–orbit coupling.", "In our tests on NpO₂ and PuO₂, the gap in r²SCAN+U was 0.9 to 1.4 eV too narrow (against the measured gaps in McCleskey et al., J. Appl. Phys. 113, 013515, 2013).", "With spin–orbit coupling a gap in r²SCAN+U is usually too narrow, so it needn't be nearer the real one than the gap without.", "r²SCAN+U can choose the wrong magnetic order, or give one to a crystal that really has none."], "caution": "Some of these results are doubtful; see the notes after them.", "values": {"formation_energy_eV_per_atom": -3.659, "energy_above_hull_meV_per_atom": 55, "band_gap_eV": 1.88, "gap_is_direct": false, "least_direct_gap_eV": 1.9, "density_g_per_cm3": 4.77, "volume_Å3_per_atom": 15.87, "magnetic_order": "ferromagnetic", "kind_of_order_is_decided_in_this_method": false, "net_moment_μB_per_formula_unit": 5.0, "band_gap_with_spin_orbit_eV": 1.67, "dimensions_of_bonding": 3, "is_polar": true, "nearest_neighbours_Å": {"Be–F": 1.48, "Pu–F": 2.31, "Cs–F": 3.06}, "neighbours": {"Cs": "10 F (8 at 3.06 to 3.19 and 2 at 3.61 Å) and 2 Be at 3.56 Å [2 more F at 3.99 Å]", "Be": "4 F at 1.48 to 1.62 Å [BeF₄ tetrahedron, angles 99 to 116°]", "Pu": "8 F at 2.31 to 2.63 Å", "F1": "1 Be at 1.57 Å, 1 Pu at 2.32 Å and 1 Cs at 3.15 Å", "F2": "1 Be at 1.55 Å, 1 Pu at 2.31 Å and 1 Cs at 3.61 Å", "F3": "1 Be at 1.48 Å and 3 Cs (1 at 3.06, 1 at 3.07 and 1 at 3.19 Å)", "F4": "1 Be at 1.62 Å and 2 Pu at 2.43 and 2.63 Å"}, "shortest_distances_of_other_pairs_Å": {"Be–Pu": 3.18}, "lowest_mixture_of_other_formulas": [{"formula": "CsBe2F5", "space_group": "P4_132", "share_of_atoms": 0.667, "formation_energy_eV_per_atom": -3.457, "structure_is_from": "the Materials Project"}, {"formula": "PuF3", "space_group": "P6_3cm", "share_of_atoms": 0.333, "formation_energy_eV_per_atom": -4.229, "structure_is_by_analogy": true}], "energy_above_that_mixture_meV_per_atom": 55}, "structure": {"cell": {"a": 7.927, "b": 5.115, "c": 9.802, "beta": 106.65}, "sites": [["Cs", "2a", 0, 0, 0], ["Be", "4c", 0.1967, 0.9548, 0.7168], ["Pu", "2b", 0, 0.3955, 0.5], ["F", "4c", 0.0204, 0.1135, 0.6891], ["F", "4c", 0.1478, 0.6624, 0.6853], ["F", "4c", 0.1827, 0.5011, 0.1392], ["F", "4c", 0.2365, 0.5642, 0.4137]], "relaxed_in": "r²SCAN+U (U = 1 eV on Pu)", "before_relaxation": {"source": "a calculated one from the Alexandria database", "space_group": "R32", "cell": {"a": 5.246, "c": 26.576}, "sites": [["Cs", "3a", 0, 0, 0], ["Be", "6c", 0, 0, 0.2447], ["Pu", "3b", 0, 0, 0.5], ["F", "6c", 0, 0, 0.3007], ["F", "18f", 0.0339, 0.2952, 0.2213]]}}, "notes_on_the_results": {"notes": ["The crystal's relaxation moved far from the starting structure.", "The crystal's relaxation began in space group R32 with 12 atoms in the primitive cell, and didn't keep that symmetry.", "Through its 4 F, Be shares an edge with 1 Pu, and corners with 2 Pu. Through its 8 F, Pu shares edges with 2 Be, and corners with 4 Be and 4 Pu. That count leaves out Cs.", "The magnetic order is undecided, since the lowest states are too close to rank with confidence.", "Occupations of the f shells' natural orbitals, out of 1 for each spin, with U = 1 eV on Pu: Pu, majority 0.99 × 5, 0.05, 0.04 and minority 0.04, 0.03, 0.02 × 3, 0.01 × 2. These 5f orbitals are found without spin–orbit coupling, which would mix them, so the real states are combinations of them.", "The electrons with a U may settle in several states, and this is the lowest that a search found in this cell. The orbitals with a U have less symmetry than the starting structure, and the atoms were free to follow. An order of f orbitals can distort a crystal far more here than it really does.", "The band gap is indirect, from the zone-boundary point k = (1, 0, 0) to the zone-boundary point k = (0, 0, 0.5). Both edges of the gap belong to the majority spin. The least direct gap within one spin lies at the zone-boundary point k = (0, 0, 0.5). Here k is in the reciprocal axes of the conventional cell."]}, "run_times": {"relaxation_and_ground_state": ["The learned potential PET-OMat, first guess at the structure, which DFT may not use (12 atoms): 9 s on 4 vCPUs (Intel Xeon).", "r²SCAN+U single point, 12 runs (spin-polarised): from 39 s (12 atoms, 30 k-points, light settings) to 2.6 min (12 atoms, 200 k-points, light settings) on 4 vCPUs (Intel Xeon), summing to 22 min.", "r²SCAN+U single point, 9 runs (spin-polarised): from 50 s (24 atoms, 36 k-points, light settings) to 3.6 min (24 atoms, 120 k-points) on 16 vCPUs (Intel Xeon), summing to 13 min.", "r²SCAN+U search for the lowest filling of the orbitals, 3 runs (12 atoms, spin-polarised, light settings): from 1.7 min (16 k-points) to 2.4 min (15 k-points) on 4 vCPUs (Intel Xeon), summing to 6.0 min.", "r²SCAN+U relaxation (12 atoms, 49 k-points, spin-polarised, 25 steps): 17 min on 4 vCPUs (Intel Xeon).", "r²SCAN+U relaxation, 3 runs (12 atoms, 50 k-points, spin-polarised): from 42 s (2 steps) to 3.8 min (15 steps) on 16 vCPUs (Intel Xeon), summing to 5.2 min.", "r²SCAN+U single point with band energies, 2 runs (12 atoms, 240 k-points, spin-polarised): 68 s (bands at 29 k-points) and 1.8 min (bands at 107 k-points) on 16 vCPUs (Intel Xeon).", "r²SCAN+U single point with band energies (12 atoms, 32 k-points, bands at 16 k-points, spin-polarised): 65 s on 4 vCPUs (Intel Xeon).", "r²SCAN+U+SOC single point with band energies, 2 runs (12 atoms, 32 k-points): 1.8 min (bands at 16 k-points) and 4.6 min (with a search for the band edges over many further k-points) on 16 vCPUs (Intel Xeon).", "Together these used 11 vCPU-hours."]}}